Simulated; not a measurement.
{"formula": "Ba3ScAl2O8", "space_group": "C2/m", "property": "electric field gradients and quadrupole couplings", "method": {"name": "r²SCAN", "program": "dft", "known_error": "In our tests on 74 crystals, none a known magnet or with a U, 83 quadrupole couplings lay typically 10% from the measured ones, but small ones can be far off, and in four salts with nearly degenerate d orbitals Fe's Mössbauer splittings were mostly 1.6 to 3 times too large."}, "notes": ["The gradients are for atoms at rest. Vzz is the tensor's principal value of largest size. A coupling is the size of eQVzz/h, for the isotope's tabulated quadrupole moment Q (Stone, IAEA, INDC(NDS)-0833, 2021). A site's number counts its element's sites in the structure's order.", "The gradients are those of the magnetic state, whose order, uneven filling of the orbitals or slight distortion can give a site a gradient or an asymmetry that the structure's symmetry forbids. Where it makes a site's atoms differ, the largest is given. An NQR line leaves out the hyperfine field of that order, which would split it.", "The remaining notes are on the crystal's structure and ground state.", "Where the moments lie on non-metals, the gap in r²SCAN can be far narrower than a hybrid functional's.", "r²SCAN can choose the wrong magnetic order, or give one to a crystal that really has none."], "caution": "The crystal's structure or ground state is in some doubt; see the notes after the results.", "values": {"sites": {"Ba1": {"Vzz_1e21_V_per_m2": 16.9, "asymmetry": 0.76, "isotope": "137Ba", "quadrupole_coupling_size_MHz": 96.7, "highest_NQR_line_MHz": 52.8}, "Ba2": {"Vzz_1e21_V_per_m2": 7.05, "asymmetry": 0.05, "isotope": "137Ba", "quadrupole_coupling_size_MHz": 40.2, "highest_NQR_line_MHz": 20.1}, "Sc": {"Vzz_1e21_V_per_m2": 2.57, "asymmetry": 0.75, "isotope": "45Sc", "quadrupole_coupling_size_MHz": 13.7, "highest_NQR_line_MHz": 2.76}, "Al": {"Vzz_1e21_V_per_m2": -0.58, "asymmetry": 0.19, "Vzz_axis": "at 19° to its shortest bond (to O)", "isotope": "27Al", "quadrupole_coupling_size_MHz": 2.05, "highest_NQR_line_MHz": 0.612}, "O1": {"Vzz_1e21_V_per_m2": 2.56, "asymmetry": 0.3, "isotope": "17O", "quadrupole_coupling_size_MHz": 1.59, "highest_NQR_line_MHz": 0.468}, "O2": {"Vzz_1e21_V_per_m2": 12.3, "asymmetry": 0.05, "isotope": "17O", "quadrupole_coupling_size_MHz": 7.62, "highest_NQR_line_MHz": 2.28}, "O3": {"Vzz_1e21_V_per_m2": 1.46, "asymmetry": 0.4, "isotope": "17O", "quadrupole_coupling_size_MHz": 0.904, "highest_NQR_line_MHz": 0.263}}}, "structure": {"cell": {"a": 9.98, "b": 5.725, "c": 7.374, "beta": 93.5}, "sites": [["Ba", "2a", 0, 0, 0], ["Ba", "4i", 0.3313, 0, 0.335], ["Sc", "2c", 0, 0, 0.5], ["Al", "4i", 0.3423, 0, 0.7621], ["O", "4i", 0.1688, 0, 0.701], ["O", "4i", 0.3797, 0, 0.9986], ["O", "8j", 0.0884, 0.2524, 0.3383]], "relaxed_in": "r²SCAN", "starting_structure": "a calculated one from the Alexandria database"}, "ground_state": {"method": "r²SCAN", "program": "dft", "energy_above_hull_meV_per_atom": 53, "magnetic_order": "ferromagnetic", "kind_of_order_is_decided_in_this_method": false}, "notes_on_the_results": {"notes": ["By Löwdin's projections, Al's p orbital along the axis of Vzz holds 0.45 electrons, and the two across it 0.44 each on average. These counts move charge from anions to cations, so they compare only between sites with like neighbours, and to about 0.03 electron. In our tests an imbalance of under 0.2 electron followed the gradient poorly.", "The remaining notes are on the crystal's structure and ground state.", "The crystal's relaxation began in space group P-3m1 with 14 atoms in the primitive cell, and didn't keep that symmetry.", "The magnetic order is undecided, since the lowest states are too close to rank with confidence."]}, "run_times": {"this_property": ["r²SCAN single point with electric field gradients (28 atoms, 108 k-points, spin-polarised): 43 s on 16 vCPUs (AMD EPYC).", "r²SCAN single point (28 atoms, 108 k-points, spin-polarised): 50 s on 16 vCPUs (AMD EPYC).", "Together these used 25 vCPU-minutes."]}}